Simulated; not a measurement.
{"formula": "Rb6RuF12", "space_group": "R-3", "property": "a calculation that gave no result", "of": {"calculation": "magnetocrystalline anisotropy", "settings": {"functional": "r2SCAN", "self-consistent": false}}, "method": {"name": "magnetocrystalline anisotropy, for the crystal as relaxed in r²SCAN", "program": "dft"}, "notes": ["The remaining notes are on the crystal's structure and ground state.", "r²SCAN can choose the wrong magnetic order, or give one to a crystal that really has none."], "caution": "The crystal's structure or ground state is in some doubt; see the notes after the results.", "structure": {"cell": {"a": 12.033, "c": 11.03}, "sites": [["Rb", "18f", 0.0272, 0.2352, 0.6441], ["Ru", "3a", 0, 0, 0], ["F", "18f", 0.0208, 0.2266, 0.3962], ["F", "18f", 0.0204, 0.1366, 0.9031]], "relaxed_in": "r²SCAN", "starting_structure": "a calculated one from the Alexandria database"}, "ground_state": {"method": "r²SCAN", "program": "dft", "energy_above_hull_meV_per_atom": 70, "magnetic_order": "ferromagnetic", "kind_of_order_is_decided_in_this_method": false}, "notes_on_the_results": {"notes": ["The anisotropy is not settled, since the spins' response to spin–orbit coupling comes out unstable in second variation. Self-consistent runs, which don't need that response, weren't made. An unstable response may be the method's fault, or the calculated collinear order may be no minimum.", "The remaining notes are on the crystal's structure and ground state.", "The magnetic order is undecided, since the lowest states are too close to rank with confidence.", "The Ru ions lie on a symmetry axis and, by a rough count from the net moment, may have their d level partly filled. Uniform strains that split it led to no clearly lower state, but no run started from a Jahn–Teller distortion that alternates from ion to ion. So r²SCAN could have missed a gap that needs such a distortion, or an order of the orbitals or charges.", "Without a U, the gap in r²SCAN of a compound with moments on an open d shell can be several times too narrow.", "The ground state leaves out spin–orbit coupling, which is strong on Ru, and can change or remove the moments, and with them the order and any gap."]}, "run_times": {"this_calculation": ["r²SCAN single point with force-theorem magnetic anisotropy, stopped by an error, 3 runs (19 atoms, 100 k-points, spin-polarised): 66 s to 3.0 min each on 16 vCPUs (Intel Xeon), summing to 5.7 min.", "r²SCAN single point (19 atoms, 100 k-points, spin-polarised): 30 s on 16 vCPUs (Intel Xeon).", "pymatgen, Ewald sums of magnetic dipoles: 1 s on 4 vCPUs (Intel Xeon).", "Together these used 1.7 vCPU-hours."]}}